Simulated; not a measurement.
{"material": "β-Ga₂O₃/β-Al₀.₅In₀.₂₅Ga₁.₂₅O₃ on β-Al₀.₅In₀.₂₅Ga₁.₂₅O₃(−201)", "family": "junctions of β-Ga₂O₃'s alloys", "design": {"substrate": "beta-Al0.5In0.25Ga1.25O3", "face": "-201", "first": "beta-Ga2O3", "second": "beta-Al0.5In0.25Ga1.25O3"}, "junction": "β-Ga₂O₃/β-Al₀.₅In₀.₂₅Ga₁.₂₅O₃ on β-Al₀.₅In₀.₂₅Ga₁.₂₅O₃(−201)", "structure": "β-gallia", "substrate": "β-Al₀.₅In₀.₂₅Ga₁.₂₅O₃", "face": "(−201)", "method": {"program": "dft", "version": "0.2.0 for most permittivities and relaxations of superlattices", "settings": "PAW at 520 eV. Each layer is relaxed in r²SCAN as a strained bulk crystal. Its band edges are those of a dielectric-dependent hybrid, which is PBE0 with its share of exact exchange set once to the inverse of the layer's electronic permittivity in r²SCAN. r²SCAN adds the shifts from a finer k-mesh and from spin–orbit coupling. The potentials at the atoms of an r²SCAN superlattice line up the two layers, whose middles are held while the interfaces relax, and the barriers are the mean of its two interfaces'."}, "check_against_measurements": {"summary": "The barrier for electrons was compared with 10 measured junctions of β-(Al,Ga)₂O₃ on β-Ga₂O₃ (Bhuiyan et al., 2020, 2021 and 2023; Wakabayashi et al., 2018), each a valence offset from photoemission plus measured gaps, with up to 52% Al, which was rounded to eighths. Its mean error was 0.07 eV in a value and 0.12 eV in a change between two junctions, but nine of the ten come from one laboratory and are uncertain by 0.15 to 0.2 eV, and four are on (100), which isn't offered here since its calculated value depends by up to 0.2 eV on where the alloy's cell is cut. The barrier for holes, on which the type of alignment rests, failed its check, and the face's effect, alloys with In or more Al, other substrates and the gaps are unchecked.", "properties": {"barrier for electrons": {"bar": "met", "least_change_taken_as_resolved": "0.2 eV"}}, "failed": {"barrier for holes": "an error in a change of 0.133 eV, against a bar of 0.06 and 0.125 for predicting no change"}}, "warnings": "An alloy is one small ordered cell, the interfaces are undoped, and the atoms don't vibrate. Whether a layer could be grown, or would relax its strain, separate or take another structure, is untested.", "definitions": "The barrier for electrons is the second layer's conduction edge less the first's, and that for holes is the first's valence edge less the second's. Of the four methods, the last is the result, and the only one that the check against measurements speaks of. The substrate only sets the lattice in the plane. Strain is positive under tension, against a lattice that in an alloy is interpolated linearly between calculated ones.", "barriers_from_the_first_layer_into_the_second_eV": {"r²SCAN": {"electrons": 0.297, "holes": -0.247}, "HSE06": {"electrons": 0.253, "holes": -0.248}, "dielectric-dependent hybrid": {"electrons": 0.305, "holes": -0.155}, "that hybrid with spin–orbit coupling": {"electrons": 0.305, "holes": -0.154}}, "calculated_alignment": "staggered (type II)", "layers": [{"material": "β-Ga₂O₃", "is_an_ordered_model_of_an_alloy": false, "strains_along_the_cell_vectors_in_the_plane_percent": [0.82, 0.49], "principal_strains_in_the_plane_percent": [0.49, 0.82], "strain_along_the_growth_percent": -0.53, "mean_bonds_A": {"Ga–O": 2.004, "Ga–O in tetrahedra": 1.847}, "electronic_permittivity_r2scan": 3.79, "share_of_exact_exchange": 0.264, "orbitals_of_the_edges_r2scan": {"valence": {"O 2p": 0.985, "Ga 4p": 0.006, "Ga 3d": 0.007}, "conduction": {"O 2s": 0.317, "O 2p": 0.009, "Ga 4s": 0.664, "Ga 4p": 0.01}}, "gap_eV": {"r²SCAN": 2.964, "HSE06": 4.111, "dielectric-dependent hybrid": 4.976, "that hybrid with spin–orbit coupling": 4.977}, "structure_before_relaxing_A": {"symbols": ["O", "O", "O", "O", "O", "O", "O", "O", "O", "O", "O", "O", "Ga", "Ga", "Ga", "Ga", "Ga", "Ga", "Ga", "Ga"], "cell": [[14.857613, 0.0, 0.0], [0.0, 3.054, 0.0], [3.41319, 0.0, 4.672321]], "positions": [[3.311029, 0.0, 1.013894], [10.739836, 1.527, 1.013894], [13.157009, 0.0, 1.027911], [5.728202, 1.527, 1.027911], [8.273871, 0.0, 1.238165], [15.702678, 1.527, 1.238165], [9.996932, 0.0, 3.434156], [2.568125, 1.527, 3.434156], [5.113794, 0.0, 3.64441], [12.542601, 1.527, 3.64441], [14.959774, 0.0, 3.658427], [7.530967, 1.527, 3.658427], [5.072068, 0.0, 0.028034], [12.500874, 1.527, 0.028034], [13.198736, 0.0, 4.644287], [5.769929, 1.527, 4.644287], [14.834506, 0.0, 1.798843], [7.405699, 1.527, 1.798843], [3.436297, 0.0, 2.873477], [10.865104, 1.527, 2.873477]]}, "structure_after_relaxing_A": {"symbols": ["O", "O", "O", "O", "O", "O", "O", "O", "O", "O", "O", "O", "Ga", "Ga", "Ga", "Ga", "Ga", "Ga", "Ga", "Ga"], "cell": [[14.857613, 0.0, 0.0], [0.0, 3.054, 0.0], [3.444354, 0.0, 4.665812]], "positions": [[3.327746, -0.0, 1.014028], [10.756552, 1.527, 1.014028], [13.180867, -0.0, 1.016383], [5.752061, 1.527, 1.016383], [8.283764, -0.0, 1.227409], [15.71257, 1.527, 1.227409], [10.018203, -0.0, 3.438403], [2.589397, 1.527, 3.438403], [5.1211, -0.0, 3.649429], [12.549907, 1.527, 3.649429], [14.974221, -0.0, 3.651785], [7.545415, 1.527, 3.651785], [5.076537, -0.0, 0.015058], [12.505344, 1.527, 0.015058], [13.22543, -0.0, 4.650754], [5.796623, 1.527, 4.650754], [14.848439, -0.0, 1.786872], [7.419633, 1.527, 1.786872], [3.453528, -0.0, 2.87894], [10.882334, 1.527, 2.87894]]}}, {"material": "β-Al₀.₅In₀.₂₅Ga₁.₂₅O₃", "is_an_ordered_model_of_an_alloy": true, "strains_along_the_cell_vectors_in_the_plane_percent": [0.0, 0.0], "principal_strains_in_the_plane_percent": [-0.0, -0.0], "strain_along_the_growth_percent": -0.01, "mean_bonds_A": {"In–O": 2.135, "Al–O": 1.958, "Ga–O": 1.999, "Ga–O in tetrahedra": 1.847}, "electronic_permittivity_r2scan": 3.6, "share_of_exact_exchange": 0.278, "orbitals_of_the_edges_r2scan": {"valence": {"O 2p": 0.983, "Ga 3d": 0.009}, "conduction": {"O 2s": 0.294, "O 2p": 0.064, "In 5s": 0.136, "Al 3s": 0.077, "Ga 4s": 0.416, "Ga 4p": 0.008}}, "gap_eV": {"r²SCAN": 3.014, "HSE06": 4.116, "dielectric-dependent hybrid": 5.126, "that hybrid with spin–orbit coupling": 5.127}, "structure_before_relaxing_A": {"symbols": ["O", "O", "O", "O", "O", "O", "O", "O", "O", "O", "O", "O", "In", "Al", "Ga", "Al", "Ga", "Ga", "Ga", "Ga"], "cell": [[14.857613, 0.0, 0.0], [0.0, 3.054, 0.0], [3.433897, 0.0, 4.691582]], "positions": [[3.315523, 0.0, 1.018073], [10.744329, 1.527, 1.018073], [13.161564, 0.0, 1.032148], [5.732758, 1.527, 1.032148], [8.279359, 0.0, 1.243269], [15.708165, 1.527, 1.243269], [10.012151, 0.0, 3.448313], [2.583345, 1.527, 3.448313], [5.129946, 0.0, 3.659434], [12.558752, 1.527, 3.659434], [14.975987, 0.0, 3.673509], [7.547181, 1.527, 3.673509], [5.072192, 0.0, 0.028149], [12.500998, 1.527, 0.028149], [13.219318, 0.0, 4.663433], [5.790512, 1.527, 4.663433], [14.842478, 0.0, 1.806259], [7.413672, 1.527, 1.806259], [3.449032, 0.0, 2.885323], [10.877838, 1.527, 2.885323]]}, "structure_after_relaxing_A": {"symbols": ["O", "O", "O", "O", "O", "O", "O", "O", "O", "O", "O", "O", "In", "Al", "Ga", "Al", "Ga", "Ga", "Ga", "Ga"], "cell": [[14.857613, 0.0, 0.0], [0.0, 3.054, 0.0], [3.473208, 0.0, 4.69106]], "positions": [[3.131126, 0.0, 1.047343], [10.874902, 1.527, 0.965869], [13.163587, 0.0, 0.965325], [5.800075, 1.527, 1.178207], [8.384653, -0.0, 1.258287], [15.668472, 1.527, 1.222326], [10.211701, -0.0, 3.380832], [2.540069, 1.527, 3.489309], [5.026058, 0.0, 3.766872], [12.68661, 1.527, 3.665057], [15.06786, 0.0, 3.666198], [7.377194, 1.527, 3.649636], [5.048023, -0.0, -0.006166], [12.525536, 1.527, -0.015092], [13.348763, -0.0, 4.671065], [5.682063, 1.527, 4.692045], [14.818054, 0.0, 1.795612], [7.495318, 1.527, 1.793555], [3.390771, -0.0, 2.908948], [11.067375, 1.527, 2.815367]]}}], "superlattice": {"thicknesses_A": {"β-Al₀.₅In₀.₂₅Ga₁.₂₅O₃": 14.1, "β-Ga₂O₃": 14.0}, "atoms_held": [1, 4, 7, 10, 13, 16, 19, 22, 25, 28, 31, 34, 37, 40, 43, 46, 49, 52, 55, 58, 61, 64, 67, 70, 73, 76, 79, 82, 85, 88, 91, 94, 97, 100, 103, 106, 109, 112, 115, 118], "structure_before_relaxing_A": {"symbols": ["O", "O", "O", "O", "O", "O", "O", "O", "O", "O", "O", "O", "O", "O", "O", "O", "O", "O", "O", "O", "O", "O", "O", "O", "O", "O", "O", "O", "O", "O", "O", "O", "O", "O", "O", "O", "In", "In", "In", "Al", "Al", "Al", "Ga", "Ga", "Ga", "Al", "Al", "Al", "Ga", "Ga", "Ga", "Ga", "Ga", "Ga", "Ga", "Ga", "Ga", "Ga", "Ga", "Ga", "O", "O", "O", "O", "O", "O", "O", "O", "O", "O", "O", "O", "O", "O", "O", "O", "O", "O", "O", "O", "O", "O", "O", "O", "O", "O", "O", "O", "O", "O", "O", "O", "O", "O", "O", "O", "Ga", "Ga", "Ga", "Ga", "Ga", "Ga", "Ga", "Ga", "Ga", "Ga", "Ga", "Ga", "Ga", "Ga", "Ga", "Ga", "Ga", "Ga", "Ga", "Ga", "Ga", "Ga", "Ga", "Ga"], "cell": [[14.857613, 0.0, 0.0], [0.0, 3.054, 0.0], [5.895073, 0.0, 28.070616]], "positions": [[3.131126, 0.0, 1.047343], [6.604334, 0.0, 5.738403], [10.077542, 0.0, 10.429463], [10.874902, 1.527, 0.965869], [14.34811, 1.527, 5.656929], [2.963705, 1.527, 10.347989], [13.163587, 0.0, 0.965325], [1.779182, 0.0, 5.656385], [5.25239, 0.0, 10.347445], [5.800075, 1.527, 1.178207], [9.273283, 1.527, 5.869267], [12.746491, 1.527, 10.560327], [8.384653, 0.0, 1.258287], [11.857861, 0.0, 5.949347], [15.331069, 0.0, 10.640407], [0.810859, 1.527, 1.222326], [4.284067, 1.527, 5.913386], [7.757275, 1.527, 10.604446], [10.211701, 0.0, 3.380832], [13.684909, 0.0, 8.071892], [17.158117, 0.0, 12.762952], [2.540069, 1.527, 3.489309], [6.013277, 1.527, 8.180369], [9.486485, 1.527, 12.871429], [5.026058, 0.0, 3.766872], [8.499266, 0.0, 8.457932], [11.972474, 0.0, 13.148992], [12.68661, 1.527, 3.665057], [16.159818, 1.527, 8.356117], [4.775413, 1.527, 13.047177], [15.06786, 0.0, 3.666198], [3.683455, 0.0, 8.357258], [7.156663, 0.0, 13.048318], [7.377194, 1.527, 3.649636], [10.850402, 1.527, 8.340696], [14.32361, 1.527, 13.031756], [10.943096, 0.0, 28.06445], [8.521231, 0.0, 4.684894], [11.994439, 0.0, 9.375954], [18.420609, 1.527, 28.055524], [1.141131, 1.527, 4.675968], [4.614339, 1.527, 9.367028], [13.348763, 0.0, 4.671065], [16.821971, 0.0, 9.362125], [5.437566, 0.0, 14.053185], [5.682063, 1.527, 4.692045], [9.155271, 1.527, 9.383105], [12.628479, 1.527, 14.074165], [14.818054, 0.0, 1.795612], [3.433649, 0.0, 6.486672], [6.906857, 0.0, 11.177732], [7.495318, 1.527, 1.793555], [10.968526, 1.527, 6.484615], [14.441734, 1.527, 11.175675], [3.390771, 0.0, 2.908948], [6.863979, 0.0, 7.600008], [10.337187, 0.0, 12.291068], [11.067375, 1.527, 2.815367], [14.540583, 1.527, 7.506427], [3.156178, 1.527, 12.197487], [13.74737, 0.0, 15.087208], [17.191724, 0.0, 19.75302], [5.778465, 0.0, 24.418832], [6.318563, 1.527, 15.087208], [9.762917, 1.527, 19.75302], [13.207271, 1.527, 24.418832], [8.742878, 0.0, 15.089563], [12.187232, 0.0, 19.755375], [15.631586, 0.0, 24.421187], [16.171685, 1.527, 15.089563], [4.758426, 1.527, 19.755375], [8.20278, 1.527, 24.421187], [3.845775, 0.0, 15.300589], [7.290129, 0.0, 19.966401], [10.734483, 0.0, 24.632213], [11.274581, 1.527, 15.300589], [14.718935, 1.527, 19.966401], [18.163289, 1.527, 24.632213], [5.580214, 0.0, 17.511583], [9.024568, 0.0, 22.177395], [12.468922, 0.0, 26.843207], [13.009021, 1.527, 17.511583], [16.453375, 1.527, 22.177395], [19.897729, 1.527, 26.843207], [15.540724, 0.0, 17.722609], [18.985078, 0.0, 22.388421], [7.571819, 0.0, 27.054233], [8.111918, 1.527, 17.722609], [11.556272, 1.527, 22.388421], [15.000626, 1.527, 27.054233], [10.536232, 0.0, 17.724965], [13.980586, 0.0, 22.390777], [17.42494, 0.0, 27.056589], [17.965039, 1.527, 17.724965], [6.55178, 1.527, 22.390777], [9.996134, 1.527, 27.056589], [15.496161, 0.0, 14.088238], [4.082902, 0.0, 18.75405], [7.527256, 0.0, 23.419862], [8.067355, 1.527, 14.088238], [11.511709, 1.527, 18.75405], [14.956063, 1.527, 23.419862], [8.787441, 0.0, 18.723934], [12.231795, 0.0, 23.389746], [15.676149, 0.0, 28.055558], [16.216247, 1.527, 18.723934], [19.660601, 1.527, 23.389746], [8.247342, 1.527, 28.055558], [10.41045, 0.0, 15.860052], [13.854804, 0.0, 20.525864], [17.299158, 0.0, 25.191676], [17.839257, 1.527, 15.860052], [6.425998, 1.527, 20.525864], [9.870352, 1.527, 25.191676], [13.873152, 0.0, 16.95212], [17.317506, 0.0, 21.617932], [5.904247, 0.0, 26.283744], [6.444345, 1.527, 16.95212], [9.888699, 1.527, 21.617932], [13.333053, 1.527, 26.283744]]}, "structure_after_relaxing_A": {"symbols": ["O", "O", "O", "O", "O", "O", "O", "O", "O", "O", "O", "O", "O", "O", "O", "O", "O", "O", "O", "O", "O", "O", "O", "O", "O", "O", "O", "O", "O", "O", "O", "O", "O", "O", "O", "O", "In", "In", "In", "Al", "Al", "Al", "Ga", "Ga", "Ga", "Al", "Al", "Al", "Ga", "Ga", "Ga", "Ga", "Ga", "Ga", "Ga", "Ga", "Ga", "Ga", "Ga", "Ga", "O", "O", "O", "O", "O", "O", "O", "O", "O", "O", "O", "O", "O", "O", "O", "O", "O", "O", "O", "O", "O", "O", "O", "O", "O", "O", "O", "O", "O", "O", "O", "O", "O", "O", "O", "O", "Ga", "Ga", "Ga", "Ga", "Ga", "Ga", "Ga", "Ga", "Ga", "Ga", "Ga", "Ga", "Ga", "Ga", "Ga", "Ga", "Ga", "Ga", "Ga", "Ga", "Ga", "Ga", "Ga", "Ga"], "cell": [[14.857613, 0.0, 0.0], [0.0, 3.054, 0.0], [5.895073, 0.0, 28.070616]], "positions": [[3.180706, 0.0, 1.082783], [6.604334, 0.0, 5.738403], [10.091434, 0.0, 10.424633], [10.880565, 1.527, 0.972674], [14.34811, 1.527, 5.656929], [2.946653, 1.527, 10.385077], [13.158287, -0.0, 0.968528], [1.779182, 0.0, 5.656385], [5.257941, -0.0, 10.33205], [5.808049, 1.527, 1.179124], [9.273283, 1.527, 5.869267], [12.768839, 1.527, 10.586468], [8.395121, 0.0, 1.274085], [11.857861, 0.0, 5.949347], [15.321159, -0.0, 10.616705], [0.764161, 1.527, 1.256176], [4.284067, 1.527, 5.913386], [7.765859, 1.527, 10.615539], [10.220432, 0.0, 3.38902], [13.684909, 0.0, 8.071892], [16.968924, -0.0, 12.822968], [2.539716, 1.527, 3.492475], [6.013277, 1.527, 8.180369], [9.549253, 1.527, 12.85559], [5.040492, 0.0, 3.778259], [8.499266, 0.0, 8.457932], [12.058118, 0.0, 13.123693], [12.699942, 1.527, 3.659472], [16.159818, 1.527, 8.356117], [4.652232, 1.527, 13.047365], [15.069134, 0.0, 3.684328], [3.683455, 0.0, 8.357258], [7.06496, -0.0, 13.043401], [7.380322, 1.527, 3.653677], [10.850402, 1.527, 8.340696], [14.461309, 1.527, 13.084322], [10.963786, 0.0, 28.054448], [8.521231, 0.0, 4.684894], [12.011642, 0.0, 9.391052], [18.427032, 1.527, 28.064989], [1.141131, 1.527, 4.675968], [4.612102, 1.527, 9.386754], [13.348516, 0.0, 4.687985], [16.821971, 0.0, 9.362125], [5.33611, -0.0, 14.048295], [5.692435, 1.527, 4.706266], [9.155271, 1.527, 9.383105], [12.73985, 1.527, 14.036013], [14.786103, -0.0, 1.834317], [3.433649, 0.0, 6.486672], [6.901069, -0.0, 11.167056], [7.498813, 1.527, 1.799111], [10.968526, 1.527, 6.484615], [14.473389, 1.527, 11.217713], [3.406957, 0.0, 2.942506], [6.863979, 0.0, 7.600008], [10.401775, 0.0, 12.280595], [11.072846, 1.527, 2.824016], [14.540583, 1.527, 7.506427], [2.994888, 1.527, 12.260555], [13.69151, -0.0, 15.054012], [17.191724, 0.0, 19.75302], [5.761608, -0.0, 24.425346], [6.31083, 1.527, 15.082561], [9.762917, 1.527, 19.75302], [13.223455, 1.527, 24.383672], [8.748381, 0.0, 15.084938], [12.187232, 0.0, 19.755375], [15.621741, 0.0, 24.438719], [16.152712, 1.527, 15.084901], [4.758426, 1.527, 19.755375], [8.178425, 1.527, 24.397683], [3.830652, -0.0, 15.288153], [7.290129, 0.0, 19.966401], [10.744105, 0.0, 24.649021], [11.318428, 1.527, 15.273052], [14.718935, 1.527, 19.966401], [18.150921, 1.527, 24.618866], [5.572844, -0.0, 17.507148], [9.024568, 0.0, 22.177395], [12.658671, 0.0, 26.785642], [13.010456, 1.527, 17.511152], [16.453375, 1.527, 22.177395], [19.831777, 1.527, 26.860853], [15.52657, -0.0, 17.710009], [18.985078, 0.0, 22.388421], [7.481782, -0.0, 27.085554], [8.100843, 1.527, 17.726296], [11.556272, 1.527, 22.388421], [15.123434, 1.527, 27.058039], [10.53663, -0.0, 17.707682], [13.980586, 0.0, 22.390777], [17.512965, 0.0, 27.062179], [17.957643, 1.527, 17.719893], [6.55178, 1.527, 22.390777], [9.849635, 1.527, 26.996289], [15.463689, -0.0, 14.091305], [4.082902, 0.0, 18.75405], [7.508876, -0.0, 23.403914], [8.059348, 1.527, 14.077897], [11.511709, 1.527, 18.75405], [14.960988, 1.527, 23.398241], [8.788812, -0.0, 18.707937], [12.231795, 0.0, 23.389746], [15.774852, 0.0, 28.064418], [16.205719, 1.527, 18.708338], [19.660601, 1.527, 23.389746], [8.130521, 1.527, 28.096918], [10.43723, 0.0, 15.825094], [13.854804, 0.0, 20.525864], [17.300565, 0.0, 25.202879], [17.826326, 1.527, 15.852284], [6.425998, 1.527, 20.525864], [9.839602, 1.527, 25.141734], [13.856364, -0.0, 16.920174], [17.317506, 0.0, 21.617932], [5.836304, -0.0, 26.294425], [6.438124, 1.527, 16.944774], [9.888699, 1.527, 21.617932], [13.496958, 1.527, 26.219003]]}}, "run_times": ["r²SCAN relaxation of a strained layer in the DFT code (20 atoms): 30 s on 16 vCPUs (Intel Xeon).", "r²SCAN bands and permittivity of a strained layer in the DFT code (20 atoms): 48 s on 16 vCPUs (AMD EPYC).", "r²SCAN, HSE06, dielectric-dependent hybrid and spin–orbit levels of a strained layer in the DFT code (20 atoms): 37 s on 16 vCPUs (AMD EPYC).", "r²SCAN relaxation of a strained layer in the DFT code (20 atoms): 45 s on 16 vCPUs (AMD EPYC).", "r²SCAN bands and permittivity of a strained layer in the DFT code (20 atoms): 155 s on 16 vCPUs (AMD EPYC).", "r²SCAN, HSE06, dielectric-dependent hybrid and spin–orbit levels of a strained layer in the DFT code (20 atoms): 79 s on 16 vCPUs (AMD EPYC).", "r²SCAN relaxation of the superlattice (120 atoms): 68 s on 16 vCPUs (AMD EPYC)."]}